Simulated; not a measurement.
{"material": "amorphous As₁₉Ge₁₆Se₆₅", "family": "selector and phase-change alloys", "design": {"base": "Se", "second": "Ge", "second_percent": 16, "third": "As", "third_percent": 19, "fourth": null, "fourth_percent": 0}, "nominal_atomic_percent": {"As": 19.0, "Ge": 16.0, "Se": 65.0}, "method": "A learned potential (a NEP) cooled 6 melts of about 100 atoms (starting temperature 1200 K) at 0.7 K/ps, under 0.3 GPa, and another, PET-MAD, annealed them. r²SCAN+rVV10 then relaxed each glass's atoms and volume at 0 K. The melts were cooled under a load, which was chosen to bring six trial glasses near their measured densities. So fast a quench leaves more disorder than a real glass has, and the composition may really crystallise or unmix. The cells were relaxed in r²SCAN+rVV10 at one k-point, without spin, first by VASP and then more tightly by our DFT code, which moved a cell's atoms by up to 0.32 Å. The density, the neighbours, the spectrum and HSE06's levels are our DFT code's, of the cells as it left them. The moduli, the formation energy and any dielectric constant are VASP's, of the cells as VASP had left them. A cell counts as relaxed if no force is over 0.15 eV/Å. A learned potential proposes how the ions follow a strain or a field, and directions in which it slides are pinned. That can leave one cell's modulus a fifth too high. The moduli are Voigt's averages, an upper bound. Neighbours are counted within 0.4 Å of the sum of their covalent radii but not across four-membered rings, and their means are over the atoms. The mean bond length averages each kind of bond's median. The formation energy is from the elements' crystals and molecules, whose runs had their own cutoff and k-meshes, with no correction. The electrons' responses are plain r²SCAN's. The spectrum is our DFT code's, of independent electrons on a 2×2×2 mesh, with the empty bands raised by HSE06's shift. Tauc's line is fitted where α is 100,000 to 400,000 per cm. The index is at 1550 nm, from that spectrum alone. The index leaves out the defects' absorption, below the Tauc gap or under 0.25 eV in r²SCAN. From that cut up to the foot of the range of Tauc's fit, or to 0.2 eV above the cut if that is higher, ε₂ is capped by a curve of Tauc's form, (1 − cut/E)², which is scaled to meet the spectrum there, so that ε₂ falls to zero with no step. That shape is a choice. The index's standard error holds the cut and the cap still. A nearly gapless cell's index can be a fifth from the others'. The gap between a cell's HSE06 levels is left out where its gap at Γ in r²SCAN+rVV10 is under 0.25 eV, as such a cell may have a lower state with spin. In plain r²SCAN the mean gap of the cells whose HSE06 gaps are given is 1.41 eV at Γ, but 1.34 eV on the spectrum's mesh, so a gap at Γ can overstate a cell's band gap.", "check_against_measurements": {"summary": "Against measurements on chalcogenide films and glasses, this method's mean error, and its root-mean-square error in a change, were: density 3% low and 4% (32 cases, and 1 with no value); Young's modulus 14% low and 20% (32 cases); index 7% high and 11% (18 cases); dielectric constant κ 4% high and 24% (8 cases, and 2 with no value); Tauc gap 22% low and 29% (27 cases). Over amorphous materials of all sorts, they were 1% high and 2% for 50 bond lengths, and 1% high and 13% for 53 coordination numbers. Between like materials the Tauc gap did no better than predicting no change. There were too few cases to judge dielectric constant κ. No formation energy or thermal conductivity was compared. The check didn't have the cap on the spectrum, or our DFT code's relaxation, spectra and levels, so the errors with those are untested.", "properties": {"density": {"bar": "met", "least_change_taken_as_resolved": "10%"}, "Young's modulus": {"bar": "missed, with an error in a change of 20%, against a bar of 13% and 44% for predicting no change", "least_change_taken_as_resolved": "22%"}, "refractive index": {"bar": "missed, with an error in a change of 11%, against a bar of 3.5% and 22% for predicting no change", "least_change_taken_as_resolved": "13%"}, "mean bond length": {"bar": "missed, with an error in a change of 2.7% among films, against a bar of 2% and 22% for predicting no change", "least_change_taken_as_resolved": "4%"}, "mean coordination number": {"bar": "missed, with an error in a change of 13% (15% among films), against a bar of 10% and 69% for predicting no change", "least_change_taken_as_resolved": "17%"}}, "failed": {"Tauc gap, between like materials": "an error in a change of 29%, against a bar of 9% and 24% for predicting no change"}}, "density_g_per_cm3": {"mean": 4.225, "standard_error": 0.039, "cells": 6}, "youngs_modulus_gpa": null, "refractive_index": {"mean": 2.544, "standard_error": 0.022, "cells": 6}, "static_dielectric_constant": {"mean": 8.381, "standard_error": 0.477, "cells": 3}, "tauc_gap_ev": {"mean": 1.783, "standard_error": 0.036, "cells": 6}, "mean_coordination": {"mean": 2.513, "standard_error": 0.005, "cells": 6}, "mean_bond_length_angstrom": {"mean": 2.397, "standard_error": 0.002, "cells": 6}, "formation_energy_ev_per_atom": {"mean": -0.123, "standard_error": 0.004, "cells": 6}, "reuss_lower_bound_on_youngs_modulus_gpa": null, "neighbours": {"As": {"As": {"number": 0.175, "median_distance_angstrom": 2.515}, "Ge": {"number": 0.026, "median_distance_angstrom": 2.495}, "Se": {"number": 2.807, "median_distance_angstrom": 2.425}}, "Ge": {"As": {"number": 0.031, "median_distance_angstrom": 2.495}, "Se": {"number": 3.969, "median_distance_angstrom": 2.375}}, "Se": {"As": {"number": 0.821, "median_distance_angstrom": 2.425}, "Ge": {"number": 0.977, "median_distance_angstrom": 2.375}, "Se": {"number": 0.205, "median_distance_angstrom": 2.359}}}, "spectrum": {"note": "Near and below the gap it includes the defect states that so fast a quench leaves. There one cell's transition can dominate, and so coarse a mesh can exaggerate it. Points that those lowest transitions dominate are left out.", "photon_energy_ev": [1.3, 1.8, 2.3, 2.8, 3.3, 3.8, 4.3, 4.8], "epsilon_2": [0.189, 0.093, 1.213, 3.623, 5.689, 6.987, 7.407, 7.676]}, "each_cells_hse06_gap_between_levels_at_gamma_ev": [1.847, null, 2.114, 1.986, 2.045, 1.767], "hse06_shift_of_the_spectrum_ev": 0.55, "each_cells_refractive_index": [2.587, 2.592, 2.471, 2.499, 2.52, 2.592], "notes_on_the_results": {"why_null": "Values of youngs_modulus_gpa and reuss_lower_bound_on_youngs_modulus_gpa that aren't known to be sound are left out.", "remarks": ["Cell 2 gave no response to a field. As VASP had left it, its gap in r²SCAN is under 0.25 eV, which is too narrow for a finite field.", "HSE06's highest filled and lowest empty levels at Γ may be a defect's.", "HSE06's shift is how much further apart it puts the six levels on each side of the gap, on average, than r²SCAN does.", "Tauc's line is fitted to the cells' mean r²SCAN spectrum of independent electrons, raised by HSE06's shift, where α is 100,000 to 400,000 cm⁻¹.", "The cells that have a spectrum have a mean density of 4.225 g/cm³.", "The index depends on the place and the shape of its cut. With a linear ramp from 0.2 eV below the cut to 0.2 eV above it, in place of the cap, it would be 2.545."]}, "run_times": ["melt and quench on a learned NEP in LAMMPS, and an anneal on PET-MAD-S 1.6, 6 runs (97 to 103 atoms): 1,016 to 1,145 s each on 4 vCPUs (AMD EPYC).", "r²SCAN+rVV10 relaxation in our DFT code, 6 runs (97 to 103 atoms): 71 to 184 s each on 8 vCPUs (AMD EPYC).", "r²SCAN optical spectrum and HSE06 levels in our DFT code, 6 runs (97 to 103 atoms): 114 to 236 s each on 16 vCPUs (AMD EPYC, Intel Xeon)."]}